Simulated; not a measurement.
{"formula": "Pd2Cu5Al", "space_group": "Pbam", "property": "orbital make-up of the electronic states", "method": {"name": "r²SCAN, with Löwdin's projections of the states", "program": "our DFT code", "known_error": "In our tests on 61 crystals, our DFT code and VASP agreed within 0.05 eV on a centre and 1 point on a share nine times in ten, but another choice of orbitals often changes a share by 10 to 60% of itself, and typically moves a centre by 0.1 eV, or by 0.3 for an early metal's d and 0.7 for a metal's p."}, "notes": ["Our DFT code projects the states on free atoms' orbitals, made orthogonal by Löwdin's method, and our own script averages over energy, so counts and shares are approximate.", "A shell's centre is the mean energy of the middle 80% of its filled states, over all its element's atoms, and its marks are the means around their 10% and 90% points. Its count includes its share of the bonds, so a formally empty shell has one too.", "Energies are from the Fermi level, and states are counted down to −12 eV, or −17 for Al 3p. A shell may have gaps between its marks, so its centre is a mean and needn't be a level. Weight in a distant band can pull a mark far out, and the centre too.", "Densities of states are of both spins, and are converged to about 5%, except beside narrow peaks and in dips. Those at the Fermi level are averaged over about 0.1 eV, so beside a steep edge they take in its tail."], "caution": "Some of these results are doubtful; see the notes after them.", "structure": {"cell": {"a": 5.255, "b": 10.485, "c": 3.661}, "sites": [["Pd", "4g", 0.2287, 0.3806, 0], ["Cu", "2b", 0, 0, 0.5], ["Cu", "4g", 0.2278, 0.1306, 0], ["Cu", "4h", 0.0211, 0.7511, 0.5], ["Al", "2d", 0, 0.5, 0.5]], "relaxed_in": "r²SCAN", "starting_structure": "a calculated one from the Alexandria database"}, "values": {"filled_shells": {"Pd 4d": {"electrons_per_atom": 9.4, "centre_eV": -3.72, "lower_mark_eV": -5.5, "upper_mark_eV": -1.7}, "Cu 3d": {"electrons_per_atom": 9.8, "centre_eV": -2.93, "lower_mark_eV": -4.6, "upper_mark_eV": -1.7}, "Al 3p": {"electrons_per_atom": 2.4, "centre_eV": -4.34, "lower_mark_eV": -7.0, "upper_mark_eV": -0.8}}, "states_at_the_fermi_level_per_eV_per_atom": 0.24, "mean_states_per_eV_per_atom_in_ranges_from_the_fermi_level": {"−1.5 to 0 eV": 0.41, "−0.3 to 0 eV": 0.21, "0 to 0.3 eV": 0.29, "0 to 1.5 eV": 0.29}, "shares_at_the_fermi_level_percent": {"Cu 3d": 20, "Al 3p": 19, "Pd 4d": 17, "the rest": 44}, "states_at_the_fermi_level_per_eV_per_atom_of_its_element": {"Pd 4d": 0.17, "Cu 3d": 0.077, "Al 3p": 0.37}}, "ground_state": {"method": "r²SCAN", "program": "our DFT code", "energy_above_hull_meV_per_atom": 35, "magnetic_order": "none"}, "notes_on_the_results": {"notes": ["Within 1.5 eV of the Fermi level the density of states, per eV and atom and averaged over about 0.1 eV, is highest (1.21) at the lower end of that range. Within 1.5 eV of the Fermi level it is lowest (0.20) at −0.30 eV.", "The rest of the states lies in shells that aren't named, such as most elements' outer s, or in no orbital, as between the atoms. At the Fermi level it is so large that the named shells are a poor description. Most metals' empty p shells aren't projected on, so their neighbours' counts and shares take in part of that weight."]}, "run_times": {"this_property": ["Our DFT code, r²SCAN single point with density of states (16 atoms, 280 k-points, 1,638-point k-mesh for the density of states): 1.9 min on 16 vCPUs (Intel Xeon)."]}}